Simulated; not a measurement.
{"formula": "Sc5TiAl4", "space_group": "P4/mmm", "property": "electric field gradients and quadrupole couplings", "method": {"name": "r²SCAN", "program": "dft", "known_error": "In our tests on 74 crystals, none a known magnet or with a U, 83 quadrupole couplings lay typically 10% from the measured ones, but small ones can be far off, and in four salts with nearly degenerate d orbitals Fe's Mössbauer splittings were mostly 1.6 to 3 times too large."}, "notes": ["The gradients are for atoms at rest. Vzz is the tensor's principal value of largest size. A coupling is the size of eQVzz/h, for the isotope's tabulated quadrupole moment Q (Stone, IAEA, INDC(NDS)-0833, 2021). A site's number counts its element's sites in the structure's order.", "The gradients are those of the magnetic state, whose order, uneven filling of the orbitals or slight distortion can give a site a gradient or an asymmetry that the structure's symmetry forbids. Where it makes a site's atoms differ, the largest is given. An NQR line leaves out the hyperfine field of that order, which would split it."], "caution": "Some of these results are doubtful; see the notes after them.", "values": {"sites": {"Sc1": {"Vzz_1e21_V_per_m2": -0.01}, "Sc2": {"Vzz_1e21_V_per_m2": -0.09, "asymmetry": 0.0, "isotope": "45Sc", "quadrupole_coupling_size_MHz": 0.481, "highest_NQR_line_MHz": 0.103}, "Sc3": {"Vzz_1e21_V_per_m2": 0.01}, "Ti": {"Vzz_1e21_V_per_m2": 0.3, "asymmetry": 0.0, "isotope": "49Ti", "quadrupole_coupling_size_MHz": 1.78, "highest_NQR_line_MHz": 0.382}, "Al1": {"Vzz_1e21_V_per_m2": -0.1, "asymmetry": 0.0, "Vzz_axis": "along c", "isotope": "27Al", "quadrupole_coupling_size_MHz": 0.369, "highest_NQR_line_MHz": 0.111}, "Al2": {"Vzz_1e21_V_per_m2": -0.54, "asymmetry": 0.0, "Vzz_axis": "along c", "isotope": "27Al", "quadrupole_coupling_size_MHz": 1.91, "highest_NQR_line_MHz": 0.574}}}, "structure": {"cell": {"a": 3.36, "c": 17.388}, "sites": [["Sc", "1a", 0, 0, 0], ["Sc", "2g", 0, 0, 0.1953], ["Sc", "2g", 0, 0, 0.3929], ["Ti", "1d", 0.5, 0.5, 0.5], ["Al", "2h", 0.5, 0.5, 0.0975], ["Al", "2h", 0.5, 0.5, 0.2948]], "relaxed_in": "r²SCAN", "starting_structure": "a calculated one from the Alexandria database"}, "ground_state": {"method": "r²SCAN", "program": "dft", "energy_above_hull_meV_per_atom": 40, "magnetic_order": "antiferromagnetic"}, "notes_on_the_results": {"notes": ["By Löwdin's projections, Al1's p orbital along the axis of Vzz holds 0.84 electrons, and the two across it 0.83 each on average; Al2's p orbital along the axis of Vzz holds 0.93 electrons, and the two across it 0.83 each on average. These counts move charge from anions to cations, so they compare only between sites with like neighbours, and to about 0.03 electron. In our tests an imbalance of under 0.2 electron followed the gradient poorly.", "At Sc1, Sc2, Sc3 and Ti, a coarser mesh of k-points may change the gradient by up to a quarter, or by 0.04 × 10²¹ V/m² where it is small.", "At Sc1 the asymmetry comes out as 0.00, and 45Sc's coupling and highest NQR line as 0.058 and 0.012 MHz. Only Vzz is given as a value, and it shows only that the gradient is near zero, since in a metal so small a one may be mostly the k-mesh's noise.", "At Sc3 the asymmetry comes out as 0.00, and 45Sc's coupling and highest NQR line as 0.07 and 0.015 MHz. Only Vzz is given as a value, and it shows only that the gradient is near zero, since in a metal so small a one may be mostly the k-mesh's noise.", "The remaining notes are on the crystal's structure and ground state.", "Only some starts reach its moments, and DFT often gives such a metal moments that the real one lacks, so this one's may not be real."]}, "run_times": {"this_property": ["r²SCAN single point with electric field gradients, 2 runs (20 atoms, spin-polarised): 32 s (256 k-points) and 45 s (484 k-points) on 16 vCPUs (AMD EPYC).", "r²SCAN single point (20 atoms, 256 k-points, spin-polarised): 47 s on 16 vCPUs (AMD EPYC).", "Together these used 33 vCPU-minutes."]}}